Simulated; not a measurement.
{"formula": "Sr2SnO4", "space_group": "Cmce", "property": "barrier to an ion's migration", "of": {"ion": "O", "charge": -2, "mechanism": "vacancy", "path": "the easiest that leads in all three directions"}, "method": {"name": "r²SCAN in a supercell, on paths from nudged elastic bands in the learned potential PET-MAD", "program": "The DFT code, with UPET 0.3.1 and ASE 3.30 for the paths", "known_error": "For doubly charged ions in crystals without moments we have compared only four barriers with measurements, which plain r²SCAN missed by 0.1 to 0.3 eV, three of them too low."}, "notes": ["The barrier is the least energy, above the lowest form of one isolated vacancy, at which the hops that were found join into one network in three directions. The energy to make the vacancy, its binding to other defects, and zero-point motion are left out.", "The supercell has 84 atoms and repeats every 11.6 Å, with the crystal's lattice held. The vacancy is made by removing O²⁻, against a uniform background charge, so no polaron goes with it.", "The potential's own values come from structures that the learned potential PET-MAD relaxed and DFT didn't. The potential was trained on r²SCAN, and has no notion of charge.", "Within one search, any second potential only recalculates the energies, with no atom moved, and its figures aren't given here.", "An element's sites are numbered in the order in which the structure lists them.", "Fixed settings of the search for hops, unless a run says otherwise: BFGS relaxes the defect's forms to 0.015 eV/Å or for 150 steps, whichever comes first. A band starts with 5 to 9 images between its ends, and has springs of 1 eV/Å² and the improved tangent. FIRE moves it to 0.3 eV/Å or for 25 steps, and then, with its top image climbing and looser limits for the others, to 0.04 eV/Å or for 80 steps. A band that passes a resting place is split there. A top image that hasn't settled is then moved on its own, by BFGS. A hop is given up if its ends relax to other places, if over 0.12 eV/Å is left on its top image, or if an atom jumps over 2.2 Å between images. In a larger cell BFGS relaxes each form and saddle to 0.01 eV/Å or for 110 steps, with a saddle kept from moving along its band. Any band still running 120 minutes into the search is stopped, and so is any relaxation at 180 minutes.", "Fixed settings of DFT's correction of a hop: it takes up to 10 quasi-Newton steps, which start from the potential's force constants and move no atom over 0.2 Å. They end once the next is predicted to change the energy by under 0.02 eV, or 0.06 after the last that is allowed, and that change is added. A saddle whose first forces reach 0.15 eV/Å (rms) is also tested by a step off it, if any step is left.", "The values leave out spin–orbit coupling.", "The remaining notes are on the crystal's structure and ground state.", "The gap in r²SCAN is typically 20 to 30% too narrow, by our tests."], "caution": "Some of these results are doubtful; see the notes after them.", "structure": {"cell": {"a": 5.719, "b": 12.534, "c": 5.806}, "sites": [["Sr", "8f", 0, 0.1469, 0.4873], ["Sn", "4a", 0, 0, 0], ["O", "8e", 0.25, 0.4834, 0.25], ["O", "8f", 0, 0.1628, 0.0466]], "relaxed_in": "r²SCAN", "starting_structure": "a calculated one from the Materials Project"}, "values": {"barrier_in_all_three_directions_eV": 1.6, "hops_calculated_in_DFT": [{"between": "O2 and O2", "length_Å": 3.64, "saddle_above_the_lowest_form_eV": 1.6}, {"between": "O2 and O2", "length_Å": 3.63, "direction": "in the bc plane", "saddle_above_the_lowest_form_eV": 1.9}], "energy_above_the_lowest_form_eV": {"O2": 0.0, "O1": 0.27}, "neighbours_of_the_moving_ion": {"at_the_limiting_saddle": "3 Sr at 2.25 to 2.48 Å, 1 more Sr at 2.87 Å and 1 Sn at 3.32 Å", "nearest_other_atom_there": "O at 2.98 Å", "nearest_Sr_there_had_they_not_moved": "2.09 to 2.71 Å", "nearest_Sr_when_it_is_on_its_lattice_site": "2 at 2.41 to 2.57 Å"}, "by_the_learned_potential_alone": {"barrier_in_all_three_directions_without_size_correction_eV": null, "energies_along_the_limiting_hop_without_size_correction_eV": [0.0, 0.13, 0.91, 1.56, 1.5, 1.44, 1.03, 0.21, 0.01], "limiting_hop_bows_by_Å": 0.9}}, "ground_state": {"method": "r²SCAN", "program": "dft", "energy_above_hull_meV_per_atom": 0, "magnetic_order": "none"}, "notes_on_the_results": {"notes": ["As the potential relaxes it in this supercell, without DFT, the vacancy is lowest at O2. It is 0.26 eV higher at O1.", "The path also needs 2 other kinds of hop, with lower saddles, which this calculation left to the potential.", "The barrier isn't corrected for the strain between the defect and its periodic copies, which is often worth 0.1 eV. The potential's correction, from a cell of 252 atoms (12.5 Å), wasn't applied, since its energies, on structures that it relaxed and DFT didn't, shift there against each other by up to 0.32 eV, which is more than strain would explain, so the cell's size may matter more than usual. By a sum over point charges, the charge's interaction with its copies makes the barrier too high by about 0.5 eV divided by the static permittivity, which wasn't calculated.", "On the potential's vacancy and saddle, r²SCAN found forces of 0.13 eV/Å (rms). Relaxing them in r²SCAN moved atoms by up to 0.05 Å. That took 1 step for the vacancy and 1 step for the saddle.", "The easiest path, which crosses the crystal along a, takes 0.46 eV, by a calculation that rests partly on structures which only the potential relaxed.", "The potential's own barrier has no value, since the top of a hop that may decide the barrier changes from 0.54 to 0.30 eV between supercells of 84 and 252 atoms. Taken as they stand, its energies give 1.56 eV in this supercell.", "The search follows a limited number of forms and hops, and can miss a lower path. Of 14 candidate hops, 9 were followed to a saddle."]}, "run_times": {"this_property": ["The learned potential PET-MAD, relaxations and nudged elastic bands for a vacancy's hops (83 atoms, at least 9 paths, minima and saddles relaxed again with 251 atoms): 22 min on 16 vCPUs (AMD EPYC).", "The learned potential PET-MAD, finite-difference Hessian to precondition DFT's steps, 4 runs (83 atoms): 78 to 88 s each on 4 vCPUs (AMD EPYC), summing to 5.5 min.", "r²SCAN single point, 8 runs (83 atoms, 1 k-point, charged cell): 20 to 28 s each on 4 vCPUs (AMD EPYC), summing to 3.4 min.", "Together these used 6.4 vCPU-hours."]}}